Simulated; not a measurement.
{"formula": "LaYMgGa", "space_group": "F-43m", "property": "plasma frequency and Fermi velocity", "method": {"name": "r²SCAN", "program": "The DFT code and BoltzTraP2 26.3.1", "known_error": "In our tests on 28 metals, its plasma frequencies missed the measured ones by 13% in the median and were mostly too high, most of all in the magnets Fe and FeSn, at 1.7 and 2.6 times the measured."}, "notes": ["BoltzTraP2 interpolated the bands from 73 irreducible k-points. The sums over the Fermi surface are at 300 K, without spin–orbit coupling. The plasma frequency is Drude's, unscreened. All electrons are taken to have one mean free path λ, which isn't calculated. Correlations that make electrons heavier are left out."], "values": {"plasma_frequency_eV": 2.75, "rms_fermi_velocity_1e5_m_per_s": 3.41, "resistivity_times_mean_free_path_1e-16_ohm_m2": 24.1}, "structure": {"cell": {"a": 7.52}, "sites": [["La", "4a", 0, 0, 0], ["Y", "4b", 0.5, 0.5, 0.5], ["Mg", "4c", 0.25, 0.25, 0.25], ["Ga", "4d", 0.75, 0.75, 0.75]], "relaxed_in": "r²SCAN", "starting_structure": "a calculated one from the Alexandria database"}, "ground_state": {"method": "r²SCAN", "program": "dft", "energy_above_hull_meV_per_atom": 78, "magnetic_order": "none"}, "notes_on_the_results": {"notes": ["On their own k-mesh, these sums have 0.66 states per eV and atom at the Fermi level."]}, "run_times": {"this_property": ["r²SCAN single point with band energies, 3 runs (4 atoms, 432 k-points): from 5 s (bands at 35 k-points) to 17 s (bands at 320 k-points) on 4 vCPUs (AMD EPYC), summing to 28 s.", "BoltzTraP2, band interpolation and Boltzmann transport, 2 runs (4 atoms): 5 s (3 bands, 35 irreducible k-points) and 5 s (4 bands, 73 irreducible k-points) on 4 vCPUs (AMD EPYC).", "Together these used 2.5 vCPU-minutes."]}}